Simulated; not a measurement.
{"formula": "Hf3GeO8", "space_group": "P-43m", "property": "point defect", "of": {"defect": "O vacancy", "site": ["O", "4e", 0.6997, 0.6997, 0.6997]}, "method": {"name": "HSE06 supercell at one k-point, with the atoms held where r²SCAN left them after a search in PBEsol, and corrected for its size", "program": "VASP 6.6.1, with our DFT code for the band gap and the permittivities, and pydefect 0.10.1 for the correction", "known_error": "Seven anion vacancies' levels were 0.5 eV from measured ones on average."}, "notes": ["VASP then ran HSE06 on seven of the defect's structures and on the perfect cell, with the atoms held. Those are the states that were stable in r²SCAN or might become so, and the hybrid hasn't tested any other charge. The valence-band top is the perfect cell's highest level, moved by r²SCAN's step from its k-point to the true top, and the gap of 6.1 eV is HSE06's by our DFT code. These values leave out spin–orbit coupling, which hardly changes the ground state's gap.", "The remaining notes are on the crystal's structure and ground state.", "The gap in r²SCAN is typically 20 to 30% too narrow, by our tests."], "caution": "Some of these results are doubtful; see the notes after them.", "values": {"host_band_gap_eV": 6.1, "stable_charges": [2, 0, -2], "further_charges_may_be_stable": true, "transition_levels": [{"charges": "+2/0", "above_valence_band_eV": 2.88, "below_conduction_band_eV": 3.22}, {"charges": "0/-2", "above_valence_band_eV": 5.59, "below_conduction_band_eV": 0.52}]}, "structure": {"cell": {"a": 5.036}, "sites": [["Hf", "3c", 0, 0.5, 0.5], ["Ge", "1a", 0, 0, 0], ["O", "4e", 0.2043, 0.2043, 0.2043], ["O", "4e", 0.6997, 0.6997, 0.6997]], "relaxed_in": "r²SCAN", "starting_structure": "a calculated one from the Alexandria database"}, "ground_state": {"method": "r²SCAN", "program": "our DFT code", "energy_above_hull_meV_per_atom": 13, "magnetic_order": "none"}, "notes_on_the_results": {"notes": ["Charges from +2 to −4 were calculated, in a supercell of 96 atoms whose images lie 10.1 Å apart. There, at one mean-value k-point, away from Γ, VASP relaxed 20 defect structures with PBEsol, and then, with r²SCAN, the best at each charge that the defect held. A relaxation stops, often at its first step in the second functional, once it is predicted to gain under 4 meV more in the first or 8 meV in the second, and that gain is counted. One that runs out of steps may have up to 50 meV left. The size correction (after Kumagai and Oba) uses a static permittivity of 19.7. Of two sites it is on the one that is lowest at a charge of +2, by 0.11 eV in PBEsol. Its other charges were started only there, and on another site its levels may differ.", "The study in r²SCAN has these doubts. A charge more negative than −2 would be unusual for this defect, and isn't counted. Whether a charge more negative than 0 is stable isn't known, since that turns on an energy that this method can't give. The hybrid ran only on its structures, so a level beside a charge of −3 isn't settled here either.", "As the Fermi level rises through the gap, the defect's charge seems to go from +2 to 0, then −2, then −3, then −4. (+2/0) lies 2.88 eV above the valence-band top and 3.22 eV below the conduction-band bottom. It takes more than one electron at once (negative U), and there the charge +1 lies 0.38 eV higher. (0/−2) lies 5.59 eV above the valence-band top and 0.52 eV below the conduction-band bottom. It takes more than one electron at once (negative U), and there the charge −1 lies 0.20 eV higher. (−2/−3) isn't settled, and came out 5.62 eV above the valence-band top and 0.48 eV below the conduction-band bottom. (−3/−4) isn't settled, and came out 5.98 eV above the valence-band top and 0.12 eV below the conduction-band bottom.", "Counting from the valence-band top, the study from r²SCAN's energies, in the same gap, has (+2/0) at 2.80 eV; (0/−3) at 5.54 eV; (−3/−4) at 5.95 eV. Not all of that study's levels are settled.", "At a charge of +2, its 3 nearest Hf (at first 2.08 Å away) move about 0.2 Å outwards. At a charge of 0, one O atom nearby moves 2.5 Å, into the empty site (so that the vacancy is then on that atom's site), and then has 3 Hf at 2.08 to 2.16 Å. At a charge of −2, one O atom nearby moves 2.3 Å, into the empty site (so that the vacancy is then on that atom's site), and then has 3 Hf at 2.03 to 2.16 Å, while one other O atom moves 1.3 Å away from the site. At a charge of −3, with one unpaired electron and 57% of the atoms' spin on one Hf, one O atom nearby moves 2.2 Å, into the empty site (so that the vacancy is then on that atom's site), and then has 3 Hf at 2.00 to 2.18 Å, while one other O atom moves 1.2 Å away from the site. At a charge of −4, with two unpaired electrons and 52% of the atoms' spin on one Hf and one Ge, one O atom nearby moves 2.2 Å, into the empty site (so that the vacancy is then on that atom's site), and then has 3 Hf at 2.03 to 2.21 Å, while one other O atom moves 1.4 Å away from the site.", "That near the conduction-band bottom, and at so high a charge, (−3/−4) may not lie in the gap at all, given the error of the correction for the cell's size. At a charge of −3 or −4 the defect has more electrons than its kind usually holds. The extra electrons may be trapped on the host's atoms beside it, and no run shows whether they would be lower if trapped far away.", "Each charge's spin was chosen at a k-point that splits degenerate levels, and in PBEsol unless another came close there, so a higher one may be the true one. At a charge of 0, −2, −3 and −4 the vacancy has moved from the site that is named to a neighbouring one, which may be of another kind. Only the nearest neighbours are listed, so longer bonds may be left out.", "HSE06 often makes so wide a gap too narrow, by a few tenths of an eV or, in the widest, by over 2 eV, so levels may lie further from one edge or both than is given, and one just inside the true gap may be missed.", "Another form of this crystal is 1 meV per atom lower, so this one may be unstable to a distortion that this supercell can't hold."]}, "run_times": {"this_property": ["Our DFT code, r²SCAN single point (12 atoms, 5×5×5 k-mesh): 7 s on 4 vCPUs (AMD EPYC).", "Our DFT code, HSE06 single point with band energies (12 atoms, 54 k-points, bands at 1 k-point): 20 s on 16 vCPUs (AMD EPYC).", "Our DFT code, r²SCAN single point with band energies (12 atoms, 128 k-points, bands at 4 k-points): 7 s on 4 vCPUs (AMD EPYC).", "Our DFT code, r²SCAN DFPT Γ-point phonons, permittivity and Born charges with their ground state (12 atoms, 5×5×5 k-mesh, further k-points of its own for the field's response): 22 s on 16 vCPUs (AMD EPYC).", "pydefect, finite-size charge corrections, 29 runs: 2 to 4 s each on 4 vCPUs, summing to 89 s.", "Its runs, timed or not, include those on the perfect crystal, and the semilocal search for the defect's structures."]}}